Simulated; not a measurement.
{"formula": "Mo0.5W0.5B", "space_group": "Cmcm", "property": "random alloy", "of": {"alloy": "Mo1-xWxB", "x": 0.5}, "method": {"name": "r²SCAN on a special quasirandom cell of 60 atoms, at 0 K and without the entropy of mixing", "program": "The DFT code, and icet 4.0 for the arrangement", "known_error": "We have no test on such alloys, and in our tests on eight alloys of two metals, the mixing energy missed the measured or fitted one by 17 meV per atom on average, and by 48 in Cu–Au."}, "notes": ["Neither end member was found to have moments, and the cell was calculated without spin.", "The formation energy is relative to bcc W, bcc Mo and α-rhombohedral B."], "values": {"mixing_energy_meV_per_atom": -6.8, "interaction_parameter_eV_per_shared_site": -0.054, "formation_energy_eV_per_atom": -0.446, "density_g_per_cm3": 12.12, "volume_Å3_per_atom": 10.32, "volume_above_vegards_law_percent": 0.0}, "structure": {"cell": {"a": 3.155, "b": 8.473, "c": 3.088}, "sites": [[{"Mo": 0.5, "W": 0.5}, "4c", 0, 0.1445, 0.25], ["B", "4c", 0, 0.4393, 0.25]], "relaxed_in": "r²SCAN", "starting_structure": "one between the relaxed MoB and WB, both begun in the structure of MoB, which is a calculated one from the Materials Project"}, "ground_state": {"method": "r²SCAN", "program": "dft", "energy_above_hull_meV_per_atom": 13}, "notes_on_the_results": {"notes": ["Among measured and predicted phases the hull is of WMoB2 (I4_1md), and lies 20 meV per atom below the end members in this structure, from which the mixing energy is taken.", "The mixing energy takes the end members on the cell's own k-points, and would be −6.6 meV per atom with them on their usual meshes. In our tests on small cells of metals, the k-points left errors of up to 4 meV per atom in the mixing energy.", "The structure is the supercell's average, in MoB's symmetry, and the atoms lie up to 0.01 Å from its sites. A learned potential took the relaxation's first steps, and DFT finished it.", "The crystal lies 13 meV per atom above another structure of this formula, one from OQMD in space group I4_1md. That structure has a formation energy of −0.458 eV per atom and 10.3 Å³ per atom, and is listed with 8 atoms in its primitive cell. On its own mesh of k-points, that structure's gap is zero in r²SCAN."]}, "run_times": {"this_property": ["r²SCAN single point, 4 runs (4 atoms): from 5 s (200 k-points, spin-polarised) to 6 s (768 k-points, light settings) on 4 vCPUs (AMD EPYC), summing to 22 s.", "r²SCAN relaxation (4 atoms, 864 k-points, 7 steps): 8 s on 4 vCPUs (AMD EPYC).", "r²SCAN relaxation (4 atoms, 5,400 k-points, 7 steps): 11 s on 16 vCPUs (AMD EPYC).", "r²SCAN single point with band energies (4 atoms, 1,080 k-points, bands at 807 k-points): 6 s on 4 vCPUs (AMD EPYC).", "The learned potential PET-MAD, first guess at the structure, which DFT may not use (4 atoms): 10 s on 4 vCPUs (AMD EPYC).", "r²SCAN single point, 4 runs (4 atoms): from 6 s (864 k-points, light settings) to 9 s (864 k-points, spin-polarised, light settings) on 4 vCPUs (AMD EPYC), summing to 30 s.", "r²SCAN single point, 3 runs: from 12 s (4 atoms, 2,700 k-points) to 2.3 min (60 atoms, 180 k-points) on 16 vCPUs (AMD EPYC), summing to 2.7 min.", "r²SCAN relaxation (4 atoms, 864 k-points, 5 steps): 11 s on 4 vCPUs (AMD EPYC).", "r²SCAN relaxation, 2 runs: 13 s (4 atoms, 4,992 k-points, 6 steps) and 1.8 min (60 atoms, 80 k-points, 5 steps) on 16 vCPUs (AMD EPYC).", "r²SCAN single point with band energies (4 atoms, 1,080 k-points, bands at 775 k-points): 10 s on 4 vCPUs (AMD EPYC).", "The learned potential PET-MAD, relaxations of the shaken end members, with the choice of their supercell (60 atoms): 38 s on 4 vCPUs (AMD EPYC).", "icet and the learned potential PET-MAD, search for a special quasirandom structure, and its relaxation to start DFT from (60 atoms): 29 s on 4 vCPUs (AMD EPYC).", "Together these used 90 vCPU-minutes.", "Its runs, timed or not, include those on its pure end members."]}}